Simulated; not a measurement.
{"formula": "LaYCuZn", "space_group": "P4mm", "property": "a calculation that gave no result", "of": {"calculation": "magnetocrystalline anisotropy", "settings": {"functional": "r2SCAN", "self-consistent": false}}, "method": {"name": "magnetocrystalline anisotropy, for the crystal as relaxed in r²SCAN", "program": "dft"}, "caution": "The crystal's structure or ground state is in some doubt; see the notes after the results.", "structure": {"cell": {"a": 3.58, "c": 7.312}, "sites": [["La", "1a", 0, 0, 0], ["Y", "1a", 0, 0, 0.4842], ["Cu", "1b", 0.5, 0.5, 0.2765], ["Zn", "1b", 0.5, 0.5, 0.7177]], "relaxed_in": "r²SCAN", "starting_structure": "a calculated one from the Alexandria database"}, "ground_state": {"method": "r²SCAN", "program": "dft", "energy_above_hull_meV_per_atom": 33, "magnetic_order": "ferromagnetic", "kind_of_order_is_decided_in_this_method": false}, "notes_on_the_results": {"notes": ["The anisotropy is not settled, since the spins' response to spin–orbit coupling could not be solved.", "The remaining notes are on the crystal's structure and ground state.", "The magnetic order is undecided, since the lowest states are too close to rank with confidence. DFT often gives a metal weak moments that the real one lacks, so this one's may not be real."]}, "run_times": {"this_calculation": ["r²SCAN single point with force-theorem magnetic anisotropy, stopped by an error (4 atoms, 432 k-points, spin-polarised): 29 s on 16 vCPUs (AMD EPYC)."]}}